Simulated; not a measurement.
{"formula": "Ag2CdSnSe4", "space_group": "I-42m", "property": "second-order optical susceptibility", "method": {"name": "r²SCAN perturbation theory to third order, for the electrons at low frequency with the ions held, on the structure from r²SCAN+rVV10", "program": "The DFT code, with our own scripts for the figures over directions", "known_error": "The error of these figures isn't known, since our tests against measurement counted no such run."}, "notes": ["The response has local fields but no excitons, and keeps r²SCAN's own gap, which is about 0.2 eV on its k-mesh, though a mesh can miss the band edges.", "A direction in square brackets is a lattice vector's.", "If spin–orbit coupling, which this response leaves out, makes the real gap narrower than r²SCAN's is without it, the electrons' response is probably larger, and if it closes or inverts the gap these values don't hold.", "The remaining notes are on the crystal's structure and ground state.", "The ground state's two gaps alone don't show whether spin–orbit coupling has inverted the bands.", "r²SCAN+rVV10 puts Cu's and Ag's filled d levels too high, so such a compound's gap is typically 0.6 to 1.1 eV too narrow, and can close."], "caution": "Some of these results are doubtful; see the notes after them.", "values": {"powder_d_pm_per_V": null, "largest_d_with_pump_and_harmonic_polarised_alike_pm_per_V": null}, "structure": {"cell": {"a": 5.971, "c": 12.358}, "sites": [["Ag", "4d", 0, 0.5, 0.25], ["Cd", "2a", 0, 0, 0], ["Sn", "2b", 0, 0, 0.5], ["Se", "8i", 0.2422, 0.2422, 0.376]], "relaxed_in": "r²SCAN+rVV10", "starting_structure": "a calculated one from the Open Quantum Materials Database"}, "ground_state": {"method": "r²SCAN+rVV10", "program": "dft", "energy_above_hull_meV_per_atom": 14, "magnetic_order": "none"}, "notes_on_the_results": {"notes": ["This run failed a check, so its figures are only in these notes, as calculated, and aren't given as values. In r²SCAN+rVV10 the gap is only 0.14 eV, under our limit of 0.3 eV, below which a response of third order may be far off. In r²SCAN+rVV10 the least direct gap is only 0.14 eV, under our limit of 0.7 eV, below which a response of third order depends strongly on the gap, and may not be converged.", "d = χ⁽²⁾/2 in pm/V, with x, y and z along a, b and c: d₁₄ = +28.0, and symmetry gives the rest.", "Kurtz and Perry's root mean square over orientations, as for a powder, is 23.7 pm/V. With the pump and its harmonic polarised alike, d reaches 32.3 pm/V, along [221].", "The electrons' refractive index at low frequency is 3.194 for light polarised across c and 3.096 along it. Miller's ratio, the powder's d over the cube of the mean susceptibility of 9.00, is 0.032 pm/V. The run bounds its own numerical error at 0.20 pm/V in an entry of d.", "The remaining notes are on the crystal's structure and ground state.", "Learned potentials relaxed some other structures of this formula and put them higher, and DFT didn't calculate them, so one may still be lower."]}, "run_times": {"this_property": ["r²SCAN DFPT Raman tensors and χ⁽²⁾ with their ground state (8 atoms, 4×4×4 k-mesh, 8×8×8 k-mesh for the density and further k-points of its own for the field's response): 18 min on 16 vCPUs (AMD EPYC)."]}}